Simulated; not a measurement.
{"material": "amorphous Ti₀.₆Al₀.₄O₁.₈ on Ge", "family": "amorphous insulators on silicon, germanium and other cubic channels", "design": {"channel": "Ge", "host": "Ti", "guest": "Al", "share": 0.4, "nitrogen": 0}, "what": "one cell of amorphous Ti₀.₆Al₀.₄O₁.₈", "formula": "Al16Ti24O72", "method": "Quenched from the melt with the learned potential PET-MAD, which also gave the vibrations, and relaxed with its cell in r²SCAN (our DFT code). The gap with vibrations is from one snapshot, so its difference from the gap at rest is noisy. A gap is at Γ. It passes over one filled level for every 20 anions, and up to as many empty ones that are spread over fewer than ten atoms. The optical permittivity is from r²SCAN in VASP.", "check_against_measurements": {"summary": "This method failed its check, against internal photoemission from one group on 12 channels and photoemission from seven groups on silicon. Between channels, a change in the insulator's conduction edge over the channel's valence edge was 0.68 eV off (root mean square), where 0.5 was allowed and predicting no change gives 0.70. A change of insulator was 0.69 eV off for electrons, against 0.64, and 0.87 for holes, against 0.92. Without silica, both were about twice as far off as predicting no change. Against internal photoemission, the conduction edges of insulators other than silica lay 0.5 eV too low on silicon, on average, and 0.5 eV too high on germanium. Barriers for holes were 0.7 eV too high on average, and Al₂O₃'s and HfO₂'s on silicon 0.9 to 2.3 eV too high. Nine of the alloy channels weren't compared, SiGe among them. The channel's gap, which the barrier for electrons subtracts, is unchecked, as are the density, the permittivity and the bonds.", "properties": {}}, "caveats": ["By our own rule, a cell is partly crystallised if its cations' strongest Bragg peak is over half a perfect crystal's. Glassy ones have 0.15 to 0.4 of it, and some lie between.", "The hybrid's gaps of these glasses can miss those of real films by about 2 eV either way. Silica's is 9.9 eV against a measured 8.9 (Afanas'ev and Stesmans, 2000)."], "quench_ps": 14.4, "partly_crystallised": false, "density_g_cm3": 3.029, "optical_permittivity_zz": 3.751, "gap_ev": {"r2scan": 3.163, "hse06": 4.436, "dielectric_dependent_pbe0": 5.38, "dielectric_dependent_pbe0_with_vibrations": 5.382}, "cations": {"Al": {"anions_around": 4.188, "median_bond_angstrom": 1.773}, "Ti": {"anions_around": 5.333, "median_bond_angstrom": 1.912}}, "largest_force_left_ev_angstrom": 0.021, "structure_from_learned_potential": {"lattice_angstrom": [[11.453, 0.0, 0.0], [0.0, 11.453, 0.0], [0.0, 0.0, 11.453]], "sites_fractional": [["O", 0.0539, 0.9228, 0.5774], ["O", 0.5694, 0.0611, 0.3786], ["O", 0.2924, 0.9816, 0.9947], ["Ti", 0.2374, 0.4944, 0.4111], ["O", 0.9698, 0.4614, 0.1754], ["Ti", 0.3797, 0.4198, 0.6828], ["Ti", 0.2979, 0.4186, 0.1716], ["O", 0.9275, 0.2608, 0.0459], ["Ti", 0.2269, 0.2149, 0.517], ["O", 0.3209, 0.2973, 0.6201], ["O", 0.8683, 0.2808, 0.811], ["O", 0.0145, 0.6515, 0.1037], ["O", 0.7295, 0.0568, 0.2362], ["O", 0.0766, 0.0561, 0.8476], ["O", 0.0375, 0.7199, 0.3225], ["Ti", 0.4086, 0.7952, 0.4734], ["Al", 0.5887, 0.2937, 0.6018], ["Ti", 0.8111, 0.1868, 0.9363], ["O", 0.4421, 0.5752, 0.7874], ["Ti", 0.2077, 0.6545, 0.6131], ["O", 0.8329, 0.631, 0.2954], ["Al", 0.9505, 0.8119, 0.6227], ["Al", 0.4623, 0.0849, 0.49], ["Ti", 0.1936, 0.7653, 0.309], ["O", 0.1731, 0.5883, 0.9604], ["O", 0.5175, 0.4328, 0.5502], ["O", 0.8668, 0.1679, 0.4274], ["O", 0.8962, 0.8588, 0.2002], ["Al", 0.9594, 0.0527, 0.5028], ["O", 0.6284, 0.6581, 0.1492], ["O", 0.3334, 0.152, 0.4309], ["O", 0.6066, 0.2856, 0.4042], ["Al", 0.0804, 0.1327, 0.7217], ["O", 0.5066, 0.7078, 0.5499], ["O", 0.1885, 0.5283, 0.2647], ["O", 0.7073, 0.8076, 0.3422], ["Ti", 0.9596, 0.5565, 0.5468], ["O", 0.7833, 0.2913, 0.2532], ["Al", 0.9886, 0.3729, 0.7872], ["O", 0.9351, 0.4318, 0.4531], ["O", 0.6359, 0.8725, 0.8695], ["Al", 0.8569, 0.3642, 0.1421], ["O", 0.8892, 0.7075, 0.5174], ["O", 0.6382, 0.6267, 0.9314], ["O", 0.5352, 0.3489, 0.7524], ["Ti", 0.5593, 0.9515, 0.2641], ["Ti", 0.8662, 0.8007, 0.3621], ["Al", 0.5359, 0.2846, 0.8998], ["Al", 0.6832, 0.6627, 0.2921], ["O", 0.8856, 0.9316, 0.4435], ["O", 0.6373, 0.8912, 0.1245], ["O", 0.4289, 0.1914, 0.9567], ["Ti", 0.2132, 0.9422, 0.5487], ["O", 0.1593, 0.3509, 0.4381], ["Ti", 0.537, 0.419, 0.3574], ["Ti", 0.3177, 0.539, 0.9042], ["O", 0.3959, 0.9496, 0.5273], ["O", 0.7365, 0.2754, 0.6095], ["O", 0.7612, 0.4523, 0.0645], ["O", 0.078, 0.1475, 0.4589], ["O", 0.3058, 0.4046, 0.8323], ["O", 0.2689, 0.8013, 0.6071], ["O", 0.3422, 0.2644, 0.1654], ["O", 0.3079, 0.525, 0.575], ["Ti", 0.9665, 0.789, 0.0355], ["Al", 0.8179, 0.1873, 0.6943], ["O", 0.9911, 0.7251, 0.8876], ["O", 0.2055, 0.9, 0.3942], ["O", 0.8305, 0.0379, 0.0012], ["O", 0.4781, 0.8358, 0.3319], ["O", 0.1586, 0.3832, 0.0839], ["Ti", 0.0617, 0.6089, 0.8207], ["O", 0.0905, 0.2837, 0.723], ["Al", 0.1437, 0.0165, 0.9729], ["O", 0.8104, 0.8253, 0.9941], ["Ti", 0.7877, 0.9517, 0.1302], ["O", 0.9708, 0.5005, 0.6985], ["O", 0.8528, 0.8622, 0.7293], ["Ti", 0.3479, 0.1326, 0.0734], ["O", 0.3632, 0.5073, 0.0623], ["O", 0.261, 0.7992, 0.175], ["O", 0.9418, 0.1129, 0.6438], ["O", 0.4325, 0.0042, 0.164], ["Ti", 0.9988, 0.282, 0.3974], ["O", 0.1103, 0.575, 0.4974], ["O", 0.005, 0.4693, 0.9085], ["Al", 0.0668, 0.5085, 0.0486], ["O", 0.3727, 0.4307, 0.3389], ["Ti", 0.6094, 0.7777, 0.9998], ["O", 0.6688, 0.2315, 0.9588], ["O", 0.4569, 0.7876, 0.0159], ["O", 0.7665, 0.0858, 0.8006], ["O", 0.1693, 0.1432, 0.0621], ["O", 0.5481, 0.4298, 0.9501], ["Ti", 0.7819, 0.9269, 0.8519], ["Al", 0.3578, 0.8797, 0.088], ["Ti", 0.5889, 0.5292, 0.8127], ["Al", 0.0749, 0.2536, 0.1058], ["O", 0.294, 0.6824, 0.4118], ["Al", 0.5847, 0.5764, 0.5511], ["O", 0.204, 0.0879, 0.6291], ["O", 0.0634, 0.905, 0.0375], ["O", 0.0525, 0.7008, 0.6685], ["O", 0.6184, 0.5646, 0.3971], ["O", 0.5214, 0.1608, 0.6008], ["Ti", 0.7272, 0.1833, 0.3454], ["Al", 0.971, 0.6006, 0.2432], ["O", 0.0301, 0.2538, 0.2528], ["O", 0.2218, 0.6129, 0.7647], ["Ti", 0.6221, 0.5105, 0.0737], ["O", 0.6662, 0.5627, 0.6795], ["O", 0.5661, 0.4312, 0.2058]]}, "structure_after_r2scan": {"lattice_angstrom": [[11.505, -0.044, 0.043], [-0.044, 11.352, 0.005], [0.043, 0.005, 11.468]], "sites_fractional": [["O", 0.0542, 0.9232, 0.577], ["O", 0.5673, 0.0675, 0.376], ["O", 0.2908, 0.9775, 0.9908], ["Ti", 0.2389, 0.4975, 0.409], ["O", 0.9703, 0.4592, 0.1775], ["Ti", 0.3798, 0.4222, 0.6813], ["Ti", 0.2961, 0.4178, 0.1711], ["O", 0.927, 0.2596, 0.045], ["Ti", 0.2266, 0.2172, 0.515], ["O", 0.316, 0.2997, 0.6211], ["O", 0.8643, 0.283, 0.8128], ["O", 0.0178, 0.6517, 0.1082], ["O", 0.7293, 0.0573, 0.2374], ["O", 0.077, 0.0411, 0.8421], ["O", 0.0374, 0.7196, 0.326], ["Ti", 0.4073, 0.797, 0.4691], ["Al", 0.5894, 0.2955, 0.5999], ["Ti", 0.8071, 0.1862, 0.9373], ["O", 0.4435, 0.578, 0.7866], ["Ti", 0.2074, 0.6542, 0.616], ["O", 0.8343, 0.6273, 0.2967], ["Al", 0.9527, 0.811, 0.6253], ["Al", 0.4612, 0.0883, 0.4887], ["Ti", 0.1925, 0.7677, 0.3074], ["O", 0.1738, 0.5892, 0.9613], ["O", 0.515, 0.4345, 0.5511], ["O", 0.8673, 0.1679, 0.4264], ["O", 0.8936, 0.8565, 0.2022], ["Al", 0.9592, 0.0531, 0.5043], ["O", 0.6323, 0.6565, 0.149], ["O", 0.3333, 0.1547, 0.4289], ["O", 0.6098, 0.2899, 0.4085], ["Al", 0.0806, 0.1302, 0.7238], ["O", 0.5045, 0.7103, 0.5465], ["O", 0.1866, 0.5276, 0.264], ["O", 0.7105, 0.8029, 0.3482], ["Ti", 0.9613, 0.5536, 0.5498], ["O", 0.7834, 0.2914, 0.2525], ["Al", 0.9879, 0.3725, 0.7942], ["O", 0.9379, 0.4307, 0.453], ["O", 0.6375, 0.8719, 0.8715], ["Al", 0.8572, 0.364, 0.1407], ["O", 0.8923, 0.7051, 0.5213], ["O", 0.6395, 0.6265, 0.9305], ["O", 0.5357, 0.351, 0.7514], ["Ti", 0.5538, 0.9591, 0.2589], ["Ti", 0.8674, 0.798, 0.3658], ["Al", 0.5347, 0.2849, 0.8973], ["Al", 0.6862, 0.6603, 0.2916], ["O", 0.8858, 0.9313, 0.4459], ["O", 0.6354, 0.891, 0.127], ["O", 0.4253, 0.1918, 0.9513], ["Ti", 0.213, 0.9449, 0.546], ["O", 0.16, 0.3519, 0.4356], ["Ti", 0.537, 0.4193, 0.3552], ["Ti", 0.3195, 0.5408, 0.9054], ["O", 0.3949, 0.9517, 0.5245], ["O", 0.7359, 0.2745, 0.6109], ["O", 0.7641, 0.4514, 0.0611], ["O", 0.0775, 0.1481, 0.4581], ["O", 0.3092, 0.4056, 0.8342], ["O", 0.2672, 0.8021, 0.6018], ["O", 0.3393, 0.2624, 0.1639], ["O", 0.3093, 0.5279, 0.5739], ["Ti", 0.9657, 0.7883, 0.0392], ["Al", 0.8182, 0.1883, 0.6955], ["O", 0.9926, 0.7273, 0.8912], ["O", 0.2059, 0.9034, 0.3912], ["O", 0.8294, 0.0366, 0.0022], ["O", 0.4773, 0.84, 0.3277], ["O", 0.158, 0.3829, 0.0837], ["Ti", 0.0638, 0.6102, 0.8243], ["O", 0.0909, 0.2809, 0.7384], ["Al", 0.1432, 0.0119, 0.9697], ["O", 0.809, 0.8224, 0.9973], ["Ti", 0.7866, 0.9493, 0.133], ["O", 0.9746, 0.4988, 0.7018], ["O", 0.8548, 0.8606, 0.7319], ["Ti", 0.344, 0.1332, 0.0675], ["O", 0.3626, 0.5086, 0.0637], ["O", 0.2618, 0.7994, 0.1735], ["O", 0.9427, 0.1155, 0.6446], ["O", 0.43, 0.0066, 0.1584], ["Ti", 0.0003, 0.2806, 0.3932], ["O", 0.1121, 0.5745, 0.5006], ["O", 0.0034, 0.4714, 0.9131], ["Al", 0.068, 0.5091, 0.0512], ["O", 0.3726, 0.4319, 0.3363], ["Ti", 0.6108, 0.7758, 0.0011], ["O", 0.6645, 0.2295, 0.9591], ["O", 0.4578, 0.7845, 0.0155], ["O", 0.7677, 0.0849, 0.802], ["O", 0.1682, 0.1435, 0.0525], ["O", 0.5471, 0.4301, 0.95], ["Ti", 0.7834, 0.9249, 0.8543], ["Al", 0.3585, 0.8782, 0.0844], ["Ti", 0.5887, 0.5301, 0.8103], ["Al", 0.0741, 0.2514, 0.1025], ["O", 0.2945, 0.6832, 0.4053], ["Al", 0.5826, 0.579, 0.5496], ["O", 0.2029, 0.0901, 0.6283], ["O", 0.0614, 0.9067, 0.0445], ["O", 0.0549, 0.7023, 0.6728], ["O", 0.6169, 0.5644, 0.396], ["O", 0.5177, 0.1637, 0.6005], ["Ti", 0.7272, 0.1836, 0.3472], ["Al", 0.973, 0.5986, 0.2469], ["O", 0.0336, 0.2459, 0.2498], ["O", 0.2236, 0.6128, 0.7667], ["Ti", 0.6254, 0.5088, 0.0718], ["O", 0.6646, 0.5653, 0.6764], ["O", 0.5681, 0.428, 0.2043]]}, "run_times": ["r²SCAN and HSE06 on the channel's crystal in our DFT code (8 atoms): 44 s on 16 vCPUs (Intel Xeon).", "melt, quench and vibrations of the glass with PET-MAD, 6 runs (112 atoms): 2,667 to 2,996 s each on 4 vCPUs (AMD EPYC).", "r²SCAN relaxation of the glass in our DFT code, 6 runs (112 atoms): 187 to 575 s each on 16 vCPUs (AMD EPYC, Intel Xeon).", "levels of the glass in our DFT code, once with HSE06 and twice with dielectric-dependent PBE0, 6 runs (112 atoms): 313 to 1,207 s each on 16 vCPUs (AMD EPYC, Intel Xeon).", "melt and quench of the insulator on the channel with PET-MAD, 10 runs (244 atoms): 1,110 to 1,631 s each on 16 vCPUs (AMD EPYC, Intel Xeon).", "r²SCAN relaxation of the stack in our DFT code, 10 runs (244 atoms): 225 to 374 s each on 16 vCPUs (AMD EPYC, Intel Xeon)."]}